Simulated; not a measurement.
{"formula": "Cs8I5Br3", "space_group": "R-3m", "property": "relaxed structure and formation energy", "method": {"name": "r²SCAN+rVV10", "program": "dft"}, "notes": ["A learned potential took the relaxation's first steps, and DFT finished it. No distortion of lower symmetry was looked for, except any that an order of spins or orbitals brings, so the crystal may be unstable against one.", "The values with spin–orbit coupling rest on a further run, with no atom moved. All the others leave it out.", "The hull is built from a list of measured and predicted phases of these elements, in the same method. Most of those were relaxed by a learned potential and then loosely by DFT, which in a few left the potential's cell as it was.", "A label such as Cs1 counts that element's sites, in the structure's order.", "The formation energy is relative to bcc Cs, solid I₂ and solid Br₂.", "Our list of phases has no other structure of this formula, so none was compared.", "The gap of a halide in r²SCAN+rVV10 is typically 25 to 35% too narrow, by our tests.", "With spin–orbit coupling a gap in r²SCAN+rVV10 is usually too narrow, so it needn't be nearer the real one than the gap without."], "values": {"formation_energy_eV_per_atom": -1.852, "energy_above_hull_meV_per_atom": 47, "cohesive_energy_eV_per_atom": 2.97, "band_gap_eV": 4.42, "gap_is_direct": true, "least_direct_gap_eV": 4.42, "density_g_per_cm3": 3.8, "volume_Å3_per_atom": 52.86, "magnetic_order": "none", "formation_energy_with_spin_orbit_eV_per_atom": -1.843, "band_gap_with_spin_orbit_eV": 4.13, "least_direct_gap_with_spin_orbit_eV": 4.13, "dimensions_of_bonding": 3, "is_polar": false, "nearest_neighbours_Å": {"Cs–Br": 3.66, "Cs–I": 3.76}, "neighbours": {"Cs1": "3 Br at 3.67 Å and 3 I at 3.84 Å [CsBr₃I₃ octahedron]", "Cs2": "2 Br at 3.66 Å and 4 I (2 at 3.76 and 2 at 3.85 Å) [CsBr₂I₄ octahedron]", "I1": "6 Cs at 3.76 Å", "I2": "6 Cs at 3.76 Å", "I3": "6 Cs (2 at 3.84 and 4 at 3.85 Å)", "Br": "6 Cs (4 at 3.66 and 2 at 3.67 Å)"}, "lowest_mixture_of_other_formulas": [{"formula": "CsI", "space_group": "Pm-3m", "share_of_atoms": 0.625, "formation_energy_eV_per_atom": -1.802, "structure_is_from": "the Materials Project"}, {"formula": "CsBr", "space_group": "Pm-3m", "share_of_atoms": 0.375, "formation_energy_eV_per_atom": -2.06, "structure_is_from": "the Materials Project"}], "energy_above_that_mixture_meV_per_atom": 47}, "structure": {"cell": {"a": 10.612, "c": 26.015}, "sites": [["Cs", "6c", 0, 0, 0.2558], ["Cs", "18h", 0.1626, 0.8374, 0.5874], ["I", "3a", 0, 0, 0], ["I", "3b", 0, 0, 0.5], ["I", "9d", 0.5, 0, 0.5], ["Br", "9e", 0.5, 0, 0]], "relaxed_in": "r²SCAN+rVV10", "before_relaxation": {"source": "a calculated one from the Alexandria database", "space_group": "R-3m", "cell": {"a": 10.821, "c": 26.735}, "sites": [["Cs", "6c", 0, 0, 0.2556], ["Cs", "18h", 0.1627, 0.8373, 0.5873], ["I", "3a", 0, 0, 0], ["I", "3b", 0, 0, 0.5], ["I", "9d", 0.5, 0, 0.5], ["Br", "9e", 0.5, 0, 0]]}}, "notes_on_the_results": {"notes": ["The relaxed crystal is itself among the listed phases, one from Alexandria.", "No moments survive from a start with parallel spins.", "The band gap is direct, at Γ."], "on_the_method": {"known_error": "On compounds with a large volume per atom in our tests, it missed measured formation enthalpies by 0.06 eV per atom and volumes by 1.7% on average. Its competing phases and elements may have used any of our builds. Put on one zero, their energies agreed within 0.13 meV per atom in nine of ten, but about one magnetic run in fifty ended in another state."}}, "run_times": {"relaxation_and_ground_state": ["The learned potential PET-MAD, first guess at the structure, which DFT may not use (16 atoms): 16 s on 4 vCPUs (Intel Xeon).", "r²SCAN+rVV10 single point, 2 runs (16 atoms): 11 s (2×2×2 k-mesh) and 31 s (16 k-points, spin-polarised) on 4 vCPUs (Intel Xeon).", "r²SCAN+rVV10 relaxation, 2 runs (16 atoms): 12 s (4×4×4 k-mesh, 2 steps) and 13 s (16 k-points, 6 steps) on 16 vCPUs (Intel Xeon).", "r²SCAN+rVV10 single point with band energies (16 atoms, 16 k-points, bands at 13 k-points): 9 s on 16 vCPUs (Intel Xeon).", "r²SCAN+rVV10 single point with band energies (16 atoms, 16 k-points, bands at 3 k-points): 12 s on 4 vCPUs (Intel Xeon).", "r²SCAN+rVV10+SOC single point with band energies, 2 runs (16 atoms, 2×2×2 k-mesh): 12 s (with a search for the band edges over many further k-points) and 24 s (bands at 7 k-points) on 16 vCPUs (Intel Xeon).", "Together these used 23 vCPU-minutes."]}}